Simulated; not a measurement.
{"material": "amorphous SiO₂/largely crystalline HfO₂ with an oxide layer of 50% Dy and 50% Gd", "family": "dipole layers between amorphous silica and largely crystalline hafnia", "design": {"dopant": "Dy", "codopant": "Gd", "share": 50}, "added_cations_1e14_per_cm2": {"Dy": 3.63, "Gd": 3.63}, "method": "Learned potentials made this structure. NEP89 quenched the two films, and PET-MAD relaxed them, and then, with every mass set to 25 u, melted the middle of the stack at 5000 K, held it at 3200 K for 4.5 ps, cooled it to 1400 K in 9 ps and then to 100 K, and relaxed it. r²SCAN in VASP at 420 eV (PAW, Γ point, dipole correction) then relaxed it for up to 12 steps, towards 0.12 eV/Å. Atoms tagged 0 stayed where the potentials put them, and those tagged 2 moved as one body. A threshold shift is the vacuum step of a blank, which is the same stack with a layer of HfO₂, less this stack's. The learned potential is poor for open 4f shells, so it melted Y in place of Dy, and only the DFT relaxation tells the two apart. There Dy is trivalent, with its 4f electrons held in the core, so their levels are left out of the gap. The learned potential is poor for open 4f shells, so it melted Y in place of Gd, and only the DFT relaxation tells the two apart. There Gd is trivalent, with its 4f electrons held in the core, so their levels are left out of the gap. Our DFT code has no PAW file of Eu, Gd or Yb with 4f in the core, so VASP calculated these cells. The undoped ones are our DFT code's.", "check_against_measurements": "This method missed its check: for six elements, differences between mean shifts were 0.32 V off, where 0.25 was allowed and predicting no change gives 0.44. That supports a large change's direction, and not its size. The other quantities are unchecked. Measured with Dy alone, in other stacks: about −0.25 V from a 1 nm cap, of which an unknown share reached the interface (Van Elshocht et al., Journal of Vacuum Science and Technology B 27, 209, 2009). Measured with Gd alone, in other stacks: about −0.35 V from a cap of unknown dose, though +0.11 V without the gate's silicon overlayer (Caraveo-Frescas et al., Applied Physics Letters, 2012).", "limits": "There is no silicon channel, gate metal or fixed charge, and the layer was put at the interface by hand. The potentials have no explicit long-range electrostatics. PET-MAD's energies favour large dipoles more than r²SCAN's do, so it probably exaggerates differences between layers. The slab's free faces can set its gap. The melt's height is fixed by an assumed volume for each oxide, which the added thickness mostly repeats.", "note": "This is one small glass. Its step scatters from glass to glass by 0.6 to 1.2 V, depending on the layer, so only the mean of many is a prediction. A state's shares are of its weight inside VASP's PAW spheres, and another division would give other shares.", "caution": "Some of these results are doubtful; see the notes after them.", "zero_of_the_shifts": "The blank only adds HfO₂ to HfO₂, which should shift nothing, yet its vacuum step lies 0.26 ± 0.05 V from that of the stack with no layer, for an unknown cause. So the zero of these shifts is unsure by about that much, and those from the blank were mostly more negative than the measured ones.", "threshold_shift_of_all_cells_V": {"mean": -0.397, "standard_error": 0.07, "cells": 128, "mean_from_the_stack_with_no_layer": -0.133}, "r2SCAN": {"vacuum_step_hafnia_less_silica_eV": -1.498, "slab_gap_eV": 3.931, "highest_filled_state_shares": {"O": 0.95, "Si": 0.01, "Hf": 0.0, "Dy": 0.0, "Gd": 0.04}, "lowest_empty_state_shares": {"O": 0.14, "Si": 0.0, "Hf": 0.85, "Dy": 0.0, "Gd": 0.0}, "threshold_shift_V": -0.293, "largest_force_left_eV_per_angstrom": 0.891, "dopants": {"Dy": {"effective_coordination_number": 6.42, "oxygen_bond_angstrom": 2.307, "share_of_its_oxygens_on_Si": 0.46, "share_of_its_oxygens_on_Hf": 0.67}, "Gd": {"effective_coordination_number": 5.28, "oxygen_bond_angstrom": 2.271, "share_of_its_oxygens_on_Si": 0.65, "share_of_its_oxygens_on_Hf": 0.5}}, "Si_O_Si_bridges": 41, "oxygens_on_one_Si": 14, "O_O_bonds": 0}, "structure_from_the_learned_potentials": {"cell_angstrom": [10.5, 10.5, 29.0], "elements": "O O Si O Si O Si O O O O Si O Si O O Si O O O O O O Si O O O O Si O O O Si Si Si O O Si O O Si O Si O O Si Si O O Si O Si Si O Si Si O O O O O O O O O O O Si O O Si Si Hf O O Hf O Hf Hf O O O O O O Hf O Hf O O O O O Hf Hf O Hf Hf O O Hf Hf O O Hf Hf Hf O O Hf O Hf O O O O O O Hf Hf O O O Hf O Hf O O O O O O O O O O O O Hf O O O Hf Hf O Dy Gd O O Gd Gd O O O O Dy Dy O Gd O Dy O O O", "tags": "11100011000100101010111111001111011110100100110001010000101110011011010122222211221222221121222212211121121121211122221212121121112111112112112111111111111111111111", "positions_angstrom": [[5.332, 1.069, 9.888], [3.572, 5.867, 14.134], [2.162, 6.81, 10.942], [10.055, 2.446, 9.109], [4.059, 4.326, 6.159], [10.076, 6.903, 7.951], [4.992, 9.988, 13.664], [7.411, 1.21, 11.91], [9.13, 8.247, 6.073], [6.52, 6.773, 7.914], [8.006, 0.011, 6.005], [3.58, 1.867, 12.41], [5.602, 4.932, 6.094], [1.937, 6.441, 5.852], [1.173, 7.572, 9.895], [5.473, 0.71, 6.742], [7.924, 5.31, 14.695], [7.048, 4.171, 8.146], [8.081, 3.76, 15.181], [9.766, 10.467, 7.858], [9.168, 0.357, 10.347], [3.776, 0.648, 13.609], [3.567, 9.718, 9.775], [3.732, 0.81, 9.578], [6.327, 5.693, 14.364], [1.239, 6.271, 12.111], [3.003, 5.303, 5.314], [2.064, 6.485, 7.477], [9.047, 1.105, 11.784], [8.863, 5.836, 13.521], [1.867, 3.505, 9.773], [5.103, 9.538, 12.107], [3.913, 1.186, 6.586], [4.388, 8.767, 10.827], [6.357, 4.258, 9.656], [2.682, 2.912, 13.229], [3.008, 5.777, 10.024], [9.46, 9.825, 6.368], [4.722, 3.889, 9.721], [7.665, 1.368, 8.199], [1.809, 9.397, 6.109], [5.486, 8.022, 9.957], [6.841, 5.403, 7.091], [6.835, 9.361, 8.118], [8.101, 7.795, 9.876], [0.248, 3.282, 10.292], [6.793, 7.977, 8.973], [0.389, 10.054, 5.584], [3.007, 0.001, 5.876], [6.197, 1.842, 11.049], [3.948, 2.685, 5.867], [3.214, 4.379, 9.252], [1.074, 7.456, 8.312], [0.328, 6.162, 5.547], [9.141, 1.09, 8.874], [9.542, 6.713, 6.425], [3.284, 7.828, 11.536], [3.537, 4.511, 7.64], [5.124, 2.324, 12.183], [6.43, 0.183, 14.135], [10.082, 4.694, 10.521], [3.166, 1.264, 8.031], [1.465, 8.93, 7.672], [6.812, 5.48, 10.555], [4.736, 8.794, 14.752], [2.218, 7.992, 5.347], [1.12, 6.501, 15.375], [8.052, 10.449, 14.452], [8.254, 5.712, 6.311], [3.001, 1.402, 10.953], [6.946, 0.243, 7.248], [4.827, 5.269, 14.912], [9.922, 8.965, 23.249], [2.919, 2.467, 21.68], [8.168, 4.871, 23.676], [8.171, 1.057, 22.161], [9.917, 2.47, 21.677], [4.67, 1.057, 22.164], [4.618, 5.298, 18.295], [8.2, 1.325, 20.031], [2.919, 7.715, 21.664], [1.171, 10.109, 23.681], [1.249, 8.994, 16.282], [8.174, 10.114, 23.682], [9.921, 5.188, 21.861], [6.421, 8.966, 23.253], [6.419, 10.442, 21.872], [1.172, 6.303, 22.144], [4.68, 3.862, 19.748], [8.152, 6.216, 16.107], [4.667, 10.113, 23.687], [1.25, 9.084, 19.347], [9.926, 7.716, 21.661], [2.921, 3.721, 23.262], [6.42, 3.724, 23.257], [8.168, 2.428, 23.633], [2.854, 2.587, 19.55], [9.919, 3.722, 23.259], [9.922, 10.442, 21.865], [9.647, 9.265, 17.783], [4.664, 0.147, 18.129], [8.169, 5.373, 18.265], [4.672, 2.426, 23.637], [4.636, 6.574, 19.92], [6.414, 8.062, 19.611], [1.171, 1.056, 22.16], [9.954, 2.675, 19.601], [1.137, 6.564, 19.974], [1.17, 7.667, 23.62], [9.984, 7.992, 19.534], [1.171, 4.865, 23.677], [1.184, 5.26, 18.326], [4.656, 1.09, 16.334], [4.74, 9.163, 19.813], [6.421, 5.189, 21.856], [8.173, 7.673, 23.615], [6.416, 2.468, 21.677], [2.922, 5.186, 21.863], [3.009, 8.031, 19.462], [8.171, 6.306, 22.142], [2.919, 4.022, 17.943], [4.672, 4.87, 23.678], [8.255, 6.566, 19.948], [2.92, 8.964, 23.252], [1.101, 1.412, 20.058], [8.17, 0.085, 18.374], [1.166, 2.422, 23.634], [6.405, 4.13, 17.806], [8.189, 8.917, 15.012], [4.747, 3.699, 15.272], [6.422, 7.719, 21.663], [6.502, 9.368, 17.768], [1.148, 3.89, 19.768], [6.484, 6.71, 18.108], [6.591, 1.449, 18.049], [2.767, 1.085, 18.151], [4.674, 7.672, 23.615], [8.165, 9.139, 19.817], [6.408, 2.791, 19.586], [2.92, 10.44, 21.868], [8.163, 3.88, 19.693], [4.685, 1.356, 19.903], [4.671, 6.305, 22.142], [1.05, 10.437, 17.627], [4.772, 6.183, 16.309], [9.996, 7.748, 15.933], [8.727, 6.19, 11.147], [8.26, 0.982, 15.72], [7.051, 2.98, 10.346], [6.422, 7.844, 16.078], [9.976, 2.609, 16.033], [10.002, 6.624, 17.986], [1.06, 1.096, 15.999], [1.199, 3.678, 15.467], [9.91, 4.067, 17.842], [2.86, 2.189, 15.441], [2.919, 7.658, 15.83], [9.845, 1.345, 18.015], [1.582, 5.015, 13.788], [3.553, 9.007, 17.642], [6.38, 2.367, 15.991], [9.167, 0.304, 13.267], [10.195, 2.319, 11.676], [2.803, 6.564, 17.993]]}, "structure_after_r2SCAN": {"cell_angstrom": [10.5, 10.5, 29.0], "elements": "O O Si O Si O Si O O O O Si O Si O O Si O O O O O O Si O O O O Si O O O Si Si Si O O Si O O Si O Si O O Si Si O O Si O Si Si O Si Si O O O O O O O O O O O Si O O Si Si Hf O O Hf O Hf Hf O O O O O O Hf O Hf O O O O O Hf Hf O Hf Hf O O Hf Hf O O Hf Hf Hf O O Hf O Hf O O O O O O Hf Hf O O O Hf O Hf O O O O O O O O O O O O Hf O O O Hf Hf O Dy Gd O O Gd Gd O O O O Dy Dy O Gd O Dy O O O", "tags": "11100011000100101010111111001111011110100100110001010000101110011011010122222211221222221121222212211121121121211122221212121121112111112112112111111111111111111111", "positions_angstrom": [[5.304, 1.082, 9.77], [3.392, 5.459, 13.484], [2.085, 6.858, 10.993], [10.055, 2.446, 9.109], [4.059, 4.326, 6.159], [10.076, 6.903, 7.951], [4.898, 9.84, 13.398], [7.376, 1.147, 11.798], [9.13, 8.247, 6.073], [6.52, 6.773, 7.914], [8.006, 0.011, 6.005], [3.448, 1.666, 12.264], [5.602, 4.932, 6.094], [1.937, 6.441, 5.852], [1.038, 7.528, 9.916], [5.473, 0.71, 6.742], [7.792, 4.885, 14.089], [7.048, 4.171, 8.146], [7.975, 3.297, 14.383], [9.766, 10.467, 7.858], [9.18, 0.301, 10.294], [3.643, 0.417, 13.353], [3.668, 9.599, 9.508], [3.735, 0.707, 9.476], [6.226, 5.265, 13.636], [1.183, 6.537, 12.257], [3.003, 5.303, 5.314], [2.064, 6.485, 7.477], [9.015, 1.041, 11.714], [8.941, 5.58, 13.191], [1.981, 3.358, 9.7], [5.14, 9.541, 11.82], [3.913, 1.186, 6.586], [4.394, 8.697, 10.649], [6.435, 4.315, 9.672], [2.429, 2.641, 13.023], [2.809, 5.714, 10.103], [9.46, 9.825, 6.368], [4.78, 4.123, 9.775], [7.665, 1.368, 8.199], [1.809, 9.397, 6.109], [5.464, 7.818, 9.898], [6.841, 5.403, 7.091], [6.835, 9.361, 8.118], [8.116, 7.909, 9.863], [0.396, 3.139, 10.31], [6.793, 7.977, 8.973], [0.389, 10.054, 5.584], [3.007, 0.001, 5.876], [6.131, 1.804, 10.984], [3.948, 2.685, 5.867], [3.242, 4.395, 9.261], [1.074, 7.456, 8.312], [0.328, 6.162, 5.547], [9.141, 1.09, 8.874], [9.542, 6.713, 6.425], [3.25, 7.881, 11.434], [3.537, 4.511, 7.64], [4.983, 2.207, 12.072], [6.34, 0.007, 13.865], [10.508, 4.574, 10.869], [3.166, 1.264, 8.031], [1.465, 8.93, 7.672], [7.157, 5.482, 10.471], [4.606, 8.537, 14.302], [2.218, 7.992, 5.347], [1.021, 5.914, 15.145], [7.929, 10.124, 14.131], [8.254, 5.712, 6.311], [2.907, 1.173, 10.813], [6.946, 0.243, 7.248], [4.704, 4.889, 14.219], [9.815, 8.702, 22.508], [2.811, 2.204, 20.939], [8.06, 4.608, 22.935], [8.064, 0.794, 21.42], [9.809, 2.207, 20.936], [4.562, 0.794, 21.423], [4.547, 4.976, 17.615], [8.132, 1.014, 19.298], [2.812, 7.452, 20.923], [1.063, 9.846, 22.94], [1.045, 8.596, 15.252], [8.066, 9.851, 22.941], [9.813, 4.925, 21.12], [6.314, 8.703, 22.512], [6.312, 10.179, 21.131], [1.065, 6.04, 21.403], [4.575, 3.549, 19.056], [7.93, 5.744, 15.514], [4.56, 9.85, 22.946], [1.068, 8.809, 18.634], [9.818, 7.453, 20.92], [2.814, 3.458, 22.521], [6.312, 3.461, 22.516], [8.061, 2.165, 22.892], [2.726, 2.334, 18.832], [9.811, 3.459, 22.518], [9.814, 10.179, 21.124], [9.572, 8.816, 16.984], [4.486, -0.197, 17.529], [8.063, 4.983, 17.62], [4.564, 2.163, 22.896], [4.488, 6.253, 19.228], [6.288, 7.75, 18.885], [1.063, 0.793, 21.418], [9.874, 2.355, 18.855], [1.072, 6.342, 19.252], [1.063, 7.404, 22.879], [9.907, 7.577, 18.787], [1.063, 4.602, 22.936], [1.095, 4.78, 16.944], [4.566, 0.736, 15.767], [4.554, 8.778, 18.999], [6.313, 4.926, 21.115], [8.066, 7.41, 22.874], [6.308, 2.205, 20.936], [2.815, 4.923, 21.122], [2.744, 7.608, 18.761], [8.064, 6.043, 21.401], [3.043, 3.596, 17.046], [4.564, 4.607, 22.937], [8.151, 6.263, 19.237], [2.813, 8.701, 22.511], [1.039, 1.216, 19.406], [8.119, -0.256, 17.652], [1.059, 2.16, 22.893], [6.311, 3.755, 17.128], [8.041, 8.506, 14.304], [4.652, 3.351, 14.68], [6.315, 7.456, 20.922], [6.342, 9.005, 17.076], [1.049, 3.582, 18.629], [6.328, 6.341, 17.46], [6.458, 1.061, 17.451], [2.631, 0.862, 17.433], [4.567, 7.409, 22.874], [8.069, 8.795, 19.048], [6.309, 2.468, 18.889], [2.813, 10.177, 21.127], [8.038, 3.557, 19.074], [4.547, 1.029, 19.217], [4.564, 6.042, 21.401], [1.072, 9.9, 16.767], [4.688, 5.844, 15.587], [9.822, 7.286, 15.224], [9.049, 6.311, 10.961], [8.106, 0.444, 15.548], [6.99, 2.988, 10.38], [6.303, 7.442, 15.424], [9.804, 2.08, 15.412], [9.896, 6.164, 17.259], [1.004, 0.743, 15.267], [1.005, 3.511, 15.358], [9.527, 3.591, 17.052], [2.788, 2.012, 15.324], [2.771, 7.302, 15.128], [9.89, 0.896, 17.391], [1.278, 4.61, 13.265], [3.076, 8.818, 16.939], [6.25, 2.022, 15.42], [9.14, 0.254, 13.163], [10.225, 2.191, 11.665], [2.711, 6.178, 17.242]]}, "notes_on_the_results": {"known_limit": "Where our DFT code holds a lanthanide's 4f shell in the core, it uses pslibrary's PAW files with an added f projector. That projector was set by agreement with VASP, so a repeat in VASP isn't wholly independent. "}, "run_times": ["melt and quench of 2 cells with the learned potential PET-MAD, 64 runs (164 atoms): 2,118 to 5,476 s each on 4 vCPUs (AMD EPYC, Intel Xeon).", "r²SCAN relaxation in VASP, 128 runs (164 atoms): 1,031 to 5,583 s each on 16 vCPUs (AMD EPYC, Intel Xeon).", "HSE06 single point in VASP, 4 runs (164 atoms): 1,487 to 2,239 s each on 16 vCPUs (AMD EPYC)."]}